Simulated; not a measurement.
{"formula": "MgV6O5F19", "space_group": "P1", "property": "relaxed structure and formation energy", "method": {"name": "r²SCAN+U+rVV10 (U = 1 eV on V)", "program": "dft", "known_error": "On oxides and halides with a U in our tests, it missed measured formation enthalpies by 0.03 eV per atom and volumes by 2% on average; but in 131 F-rich crystals, r²SCAN+rVV10, mostly without a U, made every volume smaller than the measured one, by 6% on average. Its competing phases and elements may have used any of our builds. Put on one zero, their energies agreed within 0.13 meV per atom in nine of ten, but about one magnetic run in fifty ended in another state."}, "notes": ["A learned potential took the relaxation's first steps, and DFT finished it. No distortion of lower symmetry was looked for, except any that an order of spins or orbitals brings, so the crystal may be unstable against one.", "The hull is built from a list of measured and predicted phases of these elements, in the same method. Most of those were relaxed by a learned potential and then loosely by DFT, which in a few left the potential's cell as it was.", "The energies of the metals with a U, and of O₂, F₂ and Cl₂, each have a shift that is fitted to measured formation enthalpies.", "In our tests on fluorides of Cr and Co, the method favoured the metal's higher valence by about 0.2 eV per metal atom, which bears on the energy above the hull.", "A label such as V1 counts that element's sites, in the structure's order.", "The formation energy is relative to hcp Mg, V's fitted energy, O₂'s fitted energy and F₂'s fitted energy.", "Its gap is called direct or indirect in the zone of the magnetic cell, which is twice as large as the crystal's primitive cell and folds its bands.", "In our tests on five chlorides and bromides, the gap in r²SCAN with a U was up to 1.5 eV too narrow. We have tested no fluoride, whose gap may be several eV too narrow.", "r²SCAN+U+rVV10 can choose the wrong magnetic order, or give one to a crystal that really has none.", "A U can give moments to a compound with one d electron that really has none, as it does the metal SrVO₃, and VO₂, whose ions really pair."], "caution": "Some of these results are doubtful; see the notes after them.", "values": {"formation_energy_eV_per_atom": -2.859, "energy_above_hull_meV_per_atom": 48, "band_gap_eV": 0.93, "gap_is_direct": true, "least_direct_gap_eV": 0.93, "density_g_per_cm3": 3.44, "volume_Å3_per_atom": 12.0, "magnetic_order": "antiferromagnetic", "kind_of_order_is_decided_in_this_method": true, "net_moment_μB_per_formula_unit": 0.0, "dimensions_of_bonding": 2, "is_polar": true, "nearest_neighbours_Å": {"V–O": 1.57, "V–F": 1.71, "Mg–F": 1.91}, "neighbours": {"Mg": "6 F at 1.91 to 2.04 Å", "V1": "4 F at 1.71 to 2.00 Å and 2 O at 1.86 and 1.97 Å [VF₄O₂ octahedron, uneven bonds, angles 78 to 100°]", "V2": "1 O at 1.69 Å and 5 F at 1.75 to 2.11 Å [VOF₅ octahedron, uneven bonds, angles 74 to 107°]", "V3 and V6": "2 O (1 at 1.57 and 1 at 2.32 to 2.33 Å) and 4 F at 1.74 to 1.99 Å [VO₂F₄ octahedron, uneven bonds, angles 76 to 105°]", "V4": "2 O at 1.64 and 1.68 Å and 4 F (2 at 1.73 to 1.86 and 2 at 2.18 to 2.28 Å) [VO₂F₄ octahedron, uneven bonds, angles 73 to 105°]", "V5": "5 F at 1.71 to 2.02 Å and 1 O at 1.80 Å [VF₅O octahedron, uneven bonds, angles 77 to 102°]", "O1 and O3": "2 V at 1.68 to 1.86 Å (163 to 177° apart)", "O2": "2 V at 1.64 and 1.97 Å (175° apart)", "O4 and O5": "2 V (1 at 1.57 and 1 at 2.32 to 2.33 Å) (166 to 167° apart)", "F1": "2 V at 1.85 and 2.18 Å (162° apart)", "F2": "2 V at 2.02 and 2.11 Å and 1 Mg at 2.04 Å", "F3, F10 and F11": "2 V at 1.86 to 1.99 Å (150 to 173° apart)", "F4, F5, F8, F9, F12, F13, F16 and F17": "1 V at 1.71 to 1.75 Å", "F6, F7, F14 and F15": "1 V at 1.85 to 1.92 Å and 1 Mg at 1.91 to 1.98 Å", "F18": "2 V at 1.91 and 1.97 Å (175° apart)", "F19": "1 Mg at 1.99 Å and 2 V at 2.00 and 2.28 Å"}, "shortest_distances_of_other_pairs_Å": {"Mg–V": 3.05, "V–V": 3.49}, "lowest_mixture_of_other_formulas": [{"formula": "MgV2O2F8", "space_group": "C2/m", "share_of_atoms": 0.419, "formation_energy_eV_per_atom": -2.987, "structure_is_by_analogy": true}, {"formula": "VOF2", "space_group": "Cc", "share_of_atoms": 0.258, "formation_energy_eV_per_atom": -2.871, "structure_is_from": "our own calculations"}, {"formula": "VF4", "space_group": "P2_1/c", "share_of_atoms": 0.161, "formation_energy_eV_per_atom": -2.982}, {"formula": "VOF3", "space_group": "P2_1/c", "share_of_atoms": 0.161, "formation_energy_eV_per_atom": -2.685, "structure_is_from": "the Materials Project"}], "energy_above_that_mixture_meV_per_atom": 48}, "structure": {"cell": {"a": 5.431, "b": 5.384, "c": 13.021, "alpha": 102.1, "beta": 89.82, "gamma": 91.32}, "sites": [["Mg", "1a", -0.0051, 0.002, -0.0199], ["V", "1a", 0.237, 0.6289, 0.8013], ["V", "1a", 0.2697, 0.3654, 0.1684], ["V", "1a", 0.2681, 0.9266, 0.4856], ["V", "1a", 0.6652, 0.1532, 0.8023], ["V", "1a", 0.7311, 0.8266, 0.1673], ["V", "1a", 0.7747, 0.4336, 0.4835], ["O", "1a", 0.4961, 0.5846, 0.1652], ["O", "1a", 0.4639, 0.9232, 0.8068], ["O", "1a", 0.4974, 0.4112, 0.8023], ["O", "1a", 0.4481, 0.7066, 0.4918], ["O", "1a", 1.0024, 0.2572, 0.479], ["F", "1a", 0.0085, 0.373, 0.8099], ["F", "1a", -0.0096, 0.0808, 0.1405], ["F", "1a", -0.0334, 0.756, 0.491], ["F", "1a", 0.2476, 0.0868, 0.6162], ["F", "1a", 0.2063, 0.369, 0.3007], ["F", "1a", 0.2356, 0.7286, 0.9468], ["F", "1a", 0.2427, 0.2627, 0.0188], ["F", "1a", 0.2068, 0.6085, 0.6691], ["F", "1a", 0.2441, 0.9063, 0.3507], ["F", "1a", 0.5215, 0.1917, 0.4769], ["F", "1a", 0.4892, 0.0772, 0.1631], ["F", "1a", 0.7243, 0.4537, 0.3532], ["F", "1a", 0.7603, 0.0687, 0.673], ["F", "1a", 0.7448, 0.77, 0.0227], ["F", "1a", 0.7451, 0.2232, 0.9443], ["F", "1a", 0.7265, 0.5433, 0.6173], ["F", "1a", 0.7734, 0.9387, 0.2988], ["F", "1a", 0.9905, 0.5905, 0.1628], ["F", "1a", 0.9634, 0.8777, 0.8255]], "relaxed_in": "r²SCAN+U+rVV10 (U = 1 eV on V)", "before_relaxation": {"source": "a calculated one from the Materials Project", "space_group": "P1", "cell": {"a": 5.374, "b": 5.451, "c": 15.518, "alpha": 100.11, "beta": 90.03, "gamma": 91.22}, "sites": [["Mg", "1a", 0, 0, 0], ["V", "1a", 0.2366, 0.6517, 0.8104], ["V", "1a", 0.252, 0.3545, 0.166], ["V", "1a", 0.2808, 0.9516, 0.4932], ["V", "1a", 0.6738, 0.1705, 0.8176], ["V", "1a", 0.7235, 0.8191, 0.1641], ["V", "1a", 0.7728, 0.4397, 0.4827], ["O", "1a", 0.4501, 0.6133, 0.166], ["O", "1a", 0.4632, 0.9425, 0.8303], ["O", "1a", 0.5053, 0.4335, 0.8358], ["O", "1a", 0.5053, 0.7832, 0.5169], ["O", "1a", 0.9413, 0.1958, 0.4589], ["F", "1a", 0.009, 0.3753, 0.8069], ["F", "1a", 0.0219, 0.0328, 0.1354], ["F", "1a", 0.026, 0.6882, 0.4633], ["F", "1a", 0.1353, 0.049, 0.5953], ["F", "1a", 0.1471, 0.3528, 0.2741], ["F", "1a", 0.1766, 0.7263, 0.936], ["F", "1a", 0.2694, 0.243, 0.04], ["F", "1a", 0.3056, 0.5958, 0.6982], ["F", "1a", 0.3157, 0.9455, 0.379], ["F", "1a", 0.4649, 0.2712, 0.5112], ["F", "1a", 0.5209, 0.1178, 0.1793], ["F", "1a", 0.6387, 0.4662, 0.3799], ["F", "1a", 0.6907, 0.1133, 0.7024], ["F", "1a", 0.7083, 0.8075, 0.0415], ["F", "1a", 0.8093, 0.1969, 0.9346], ["F", "1a", 0.8224, 0.5395, 0.5962], ["F", "1a", 0.8224, 0.8856, 0.273], ["F", "1a", 0.9438, 0.5325, 0.1415], ["F", "1a", 0.9649, 0.8644, 0.8036]]}}, "notes_on_the_results": {"notes": ["The crystal's relaxation moved far from the starting structure.", "Through its 6 F, Mg shares edges with 4 V. Through their 2 O and 4 F, V1 and V4 each share an edge with 1 Mg, and corners with 4 V (V–O/F–V 162 to 175°). Through their 1 O and 5 F, V2 and V5 each share an edge with 1 Mg, and corners with 4 V (V–O/F–V 160 to 177°). Through their 2 O and 4 F, V3 and V6 each share corners with 4 V (V–F/O–V 150 to 173°).", "The strongest bonds, judged by their lengths, form layers, and the shortest contact between those is F–F at 2.67 Å.", "Another structure of this formula, one from the Materials Project in space group P1 too but with its atoms arranged differently, lies 9 meV per atom below the crystal. That structure has a formation energy of −2.868 eV per atom and 12.0 Å³ per atom, and is listed with 31 atoms in its primitive cell. On its own mesh of k-points, that structure's gap is 1.4 eV in r²SCAN+U+rVV10 (a full calculation may find another magnetic order, and a gap that differs by about 1 eV).", "Occupations of the d shells' natural orbitals, out of 1 for each spin, with U = 1 eV on V: V1, majority 0.95, 0.32, 0.26, 0.22, 0.21 and minority 0.28, 0.26, 0.18, 0.17, 0.13; V2, majority 0.98, 0.34, 0.30, 0.26, 0.20 and minority 0.27, 0.22, 0.19, 0.17, 0.11; V3, 0.38, 0.34, 0.31, 0.28, 0.21 in both spins; V4, majority 0.37, 0.32, 0.30, 0.29, 0.26 and minority 0.35, 0.34, 0.30, 0.29, 0.26. Other sites are left out.", "The electrons with a U may settle in several states, and this is the lowest that a search found in this cell."]}, "run_times": {"relaxation_and_ground_state": ["The learned potential PET-OMat, first guess at the structure, which DFT may not use (31 atoms): 14 s on 4 vCPUs (AMD EPYC).", "r²SCAN+U+rVV10 single point, 53 runs: from 10 s (31 atoms, 60 k-points, light settings) to 10 min (124 atoms, 18 k-points, spin-polarised, light settings) on 16 vCPUs, summing to 76 min.", "r²SCAN+U+rVV10 search for the lowest filling of the orbitals, 2 runs (spin-polarised, light settings): 42 s (62 atoms, 4 k-points) and 1.7 min (31 atoms, 9 k-points) on 16 vCPUs (AMD EPYC).", "r²SCAN+U+rVV10 relaxation, 14 runs: from 51 s (31 atoms, 112 k-points, 6 steps) to 8.5 min (62 atoms, 32 k-points, spin-polarised, 9 steps) on 16 vCPUs, summing to 48 min.", "r²SCAN+U+rVV10 single point with band energies, 2 runs (62 atoms, 64 k-points, spin-polarised): 2.5 min (bands at 37 k-points) and 4.1 min (bands at 116 k-points) on 16 vCPUs (AMD EPYC).", "Together these used 35 vCPU-hours."]}}